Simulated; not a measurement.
{"material": "amorphous Zr₀.₈Mg₀.₂O₁.₈ on monolayer MoS₂", "family": "amorphous insulators on monolayer channels", "design": {"channel": "MoS2", "host": "Zr", "guest": "Mg", "share": 0.2, "nitrogen": 0}, "what": "one periodic stack of amorphous Zr₀.₈Mg₀.₂O₁.₈ and monolayer MoS₂, with two interfaces", "formula": "Mg8Mo12Zr32H8O76S24", "method": "A stack is periodic, with one perfect trigonal prismatic sheet of 12 formula units between the two faces of a film of the insulator. The film was melted and quenched alone by the learned potential PET-MAD, with every mass set to 25 u, and four hydrogens on each face, which extra anions balance (two H₂O in an oxide). Restraints kept it within 21 Å, the anions apart, and each hydrogen on an anion near its face. That potential, with D3's dispersion, laid the sheet on the film and set the stack's height. Then r²SCAN+rVV10 relaxed its atoms for up to about eight steps at Γ, and r²SCAN at one other k-point lined up the sheet and the film's middle by the potentials at their atoms. The insulator's edges are medians over 6 cells of the glass alone, which PET-MAD quenched and r²SCAN relaxed. They are from PBE0 with 1/ε∞ of exact exchange, in one snapshot of PET-MAD's zero-point and 300 K vibrations. The sheet is cut from the 2H crystal, as r²SCAN+rVV10 relaxes that. Its edges are the free sheet's in HSE06, each moved as spin–orbit coupling moves r²SCAN's. The code is our DFT code, but for the crystal, the spin–orbit shifts and the glass's ε∞, which are VASP's.", "check_against_measurements": {"summary": "This method failed its check, against 20 barriers for holes by photoemission on MoS₂ and WS₂ of one or more layers. A change of insulator was 1.31 eV off (root mean square), where 0.5 was allowed and predicting no change gives 1.28. The values were 1.0 eV off, and the worst, one each of TiO₂ and ZnO, 2.5 eV. Three changes of channel on silica were 0.95 eV off, against 0.57. Six conduction edges by internal photoemission were from 0.4 eV too low to 1.4 eV too high. These figures are from before hydrogen was tethered to the anions in the melt. The channel's gap, which the barrier for electrons subtracts, is unchecked, as are the density, the permittivity and the bonds.", "properties": {}}, "caveats": ["The barriers rest on the dipoles of the film's faces, which the potential and the assumed amount of hydrogen set, and the standard errors leave that out. The potential feels no long-range field, and nothing keeps a film unpolarised. So a stack's barriers are for the film's middle, between faces whose own can differ by 2 eV. An insulator that is grown on a sheet may meet it quite differently, and its screening of the sheet's gap isn't included.", "A stack has a gap if r²SCAN gives it over 0.3 eV at its one k-point. The others are averaged in, and the mean is unsound if they are the majority.", "By our own rule, a cell is partly crystallised if its cations' strongest Bragg peak is over half a perfect crystal's. Glassy ones have 0.15 to 0.4 of it, and some lie between.", "The hybrid's gaps of these glasses can miss those of real films by about 2 eV either way. Silica's is 9.9 eV against a measured 8.9 (Afanas'ev and Stesmans, 2000).", "The quick quench leaves defects in some films, such as molecules of water, or silicon with under four anions."], "against_photoemission": "This very pair wasn't compared. In the check's ZrO₂ on monolayer MoS₂, the barrier for holes is 1.51 eV below one group's measured value. In the check's ZrO₂ on multilayer MoS₂, the barrier for holes is 0.23 eV above one group's measured value. Those two groups' measurements conflict by about 1.7 eV, once the calculated change with thickness is allowed for. This design may miss by another amount.", "this_stack": {"electron_barrier_ev": 2.072, "hole_barrier_ev": 1.716, "r2scan_gap_at_one_k_point_ev": 2.115}, "mean_of_all_stacks": {"electron_barrier_ev": 2.257, "hole_barrier_ev": 1.531, "percent_with_a_gap": 100.0}, "partly_crystallised": false, "strongest_bragg_peak_of_the_cations": 0.326, "closest_pair_across_without_hydrogen": {"atoms": "S–O", "angstrom": 2.96}, "hydrogens_on_no_anion": 0, "oxygens_with_two_or_more_hydrogens": 0, "quench_ps": 13.8, "structure_from_learned_potential": {"lattice_angstrom": [[11.0, 0.0, 0.0], [-5.5, 9.526, 0.0], [0.0, 0.0, 23.893]], "sites_fractional": [["Mo", 0.1516, 0.6603, 0.0681], ["S", 0.8197, 0.3277, 0.003], ["S", 0.8185, 0.3282, 0.133], ["Mo", 0.3172, 0.9939, 0.0684], ["S", 0.9857, 0.661, 0.0029], ["S", 0.9852, 0.6603, 0.1332], ["Mo", 0.1517, 0.1605, 0.0692], ["S", 0.8182, 0.8271, 0.0032], ["S", 0.8178, 0.8268, 0.1334], ["Mo", 0.3182, 0.4929, 0.0687], ["S", 0.9863, 0.1612, 0.0037], ["S", 0.9852, 0.1611, 0.1338], ["Mo", 0.4843, 0.8265, 0.0682], ["S", 0.1525, 0.4937, 0.0035], ["S", 0.1521, 0.4948, 0.1335], ["Mo", 0.4855, 0.328, 0.0679], ["S", 0.1495, 0.9939, 0.0048], ["S", 0.1501, 0.9924, 0.1335], ["Mo", 0.6516, 0.6599, 0.0681], ["S", 0.3178, 0.3266, 0.0035], ["S", 0.3201, 0.3272, 0.1337], ["Mo", 0.8194, 0.9943, 0.0683], ["S", 0.4843, 0.6594, 0.0034], ["S", 0.4854, 0.6607, 0.1335], ["Mo", 0.6519, 0.1612, 0.068], ["S", 0.3181, 0.8275, 0.0029], ["S", 0.3178, 0.8271, 0.1334], ["Mo", 0.8187, 0.4944, 0.0678], ["S", 0.4845, 0.1606, 0.003], ["S", 0.4853, 0.162, 0.133], ["Mo", 0.9843, 0.8265, 0.0684], ["S", 0.6521, 0.4943, 0.0028], ["S", 0.6527, 0.4943, 0.1332], ["Mo", 0.986, 0.3275, 0.0685], ["S", 0.6518, 0.9936, 0.0032], ["S", 0.6519, 0.9942, 0.1328], ["Zr", 0.9279, 0.6614, 0.5936], ["Zr", 0.7998, 0.3793, 0.5216], ["O", 0.0365, 0.0061, 0.4933], ["O", 0.2637, 0.8212, 0.8376], ["O", 0.8926, 0.0134, 0.4026], ["O", 0.8021, 0.7675, 0.311], ["O", 0.9751, 0.0267, 0.7139], ["O", 0.1063, 0.8373, 0.5539], ["O", 0.5185, 0.4288, 0.2841], ["Zr", 0.5134, 0.9139, 0.657], ["O", 0.4622, 0.5513, 0.4987], ["O", 0.7391, 0.8535, 0.7525], ["O", 0.7092, 0.6309, 0.7029], ["Zr", 0.3283, 0.3649, 0.5429], ["O", 0.8913, 0.591, 0.5151], ["Zr", 0.0918, 0.4173, 0.4742], ["O", 0.0392, 0.2984, 0.396], ["O", 0.3309, 0.1917, 0.5405], ["O", 0.1749, 0.2925, 0.4832], ["Zr", 0.2045, 0.4398, 0.3409], ["Zr", 0.3857, 0.1204, 0.701], ["O", 0.472, 0.8506, 0.4122], ["Zr", 0.2657, 0.7647, 0.5522], ["O", 0.7028, 0.2245, 0.304], ["O", 0.3167, 0.8725, 0.3338], ["O", 0.0896, 0.6252, 0.752], ["O", 0.9026, 0.205, 0.79], ["O", 0.8437, 0.4269, 0.7324], ["O", 0.9126, 0.2818, 0.6623], ["O", 0.7804, 0.7353, 0.5912], ["Zr", 0.9107, 0.028, 0.796], ["O", 0.6201, 0.214, 0.5041], ["O", 0.9688, 0.0393, 0.6082], ["O", 0.1925, 0.4756, 0.8048], ["Mg", 0.0907, 0.449, 0.607], ["O", 0.6842, 0.1307, 0.402], ["O", 0.2527, 0.0141, 0.8932], ["O", 0.9043, 0.398, 0.4486], ["Zr", 0.2118, 0.7131, 0.3841], ["O", 0.8551, 0.7611, 0.4479], ["O", 0.7969, 0.446, 0.608], ["O", 0.2577, 0.0651, 0.252], ["Zr", 0.4809, 0.6652, 0.4243], ["O", 0.4249, 0.9504, 0.5191], ["O", 0.281, 0.312, 0.3714], ["Zr", 0.1973, 0.9797, 0.8127], ["Mg", 0.8345, 0.9227, 0.476], ["O", 0.4573, 0.4347, 0.83], ["O", 0.4788, 0.7158, 0.8218], ["Zr", 0.5964, 0.0103, 0.4715], ["O", 0.3742, 0.7689, 0.7123], ["O", 0.4324, 0.1672, 0.3361], ["O", 0.9916, 0.8296, 0.7956], ["O", 0.3313, 0.2826, 0.7073], ["Zr", 0.527, 0.4513, 0.6763], ["Zr", 0.5812, 0.7008, 0.5603], ["O", 0.0789, 0.5253, 0.341], ["Zr", 0.7117, 0.2835, 0.6703], ["O", 0.624, 0.8126, 0.4857], ["Zr", 0.1271, 0.1833, 0.6655], ["Zr", 0.6045, 0.6577, 0.7855], ["Zr", 0.8307, 0.8515, 0.6718], ["O", 0.7833, 0.0591, 0.5131], ["O", 0.5608, 0.0869, 0.7069], ["O", 0.4856, 0.0011, 0.2468], ["O", 0.6625, 0.2879, 0.8704], ["Zr", 0.8188, 0.6563, 0.3761], ["O", 0.247, 0.9353, 0.7359], ["Zr", 0.0617, 0.8364, 0.4651], ["O", 0.2198, 0.3596, 0.2628], ["O", 0.1468, 0.3475, 0.7151], ["Zr", 0.5753, 0.3443, 0.814], ["Zr", 0.332, 0.2535, 0.2961], ["Mg", 0.1376, 0.0322, 0.5656], ["O", 0.9199, 0.1971, 0.2994], ["Mg", 0.4677, 0.1288, 0.5636], ["Zr", 0.2781, 0.35, 0.7828], ["O", 0.0387, 0.743, 0.3817], ["O", 0.3884, 0.1659, 0.7913], ["O", 0.2062, 0.5529, 0.5371], ["O", 0.6669, 0.9322, 0.3132], ["O", 0.9451, 0.327, 0.5497], ["O", 0.9693, 0.7568, 0.6767], ["O", 0.3506, 0.9248, 0.6262], ["O", 0.091, 0.0703, 0.3284], ["Zr", 0.8541, 0.3105, 0.3656], ["Zr", 0.3038, 0.6902, 0.7886], ["O", 0.7778, 0.4584, 0.3628], ["Zr", 0.5411, 0.0143, 0.3281], ["O", 0.729, 0.5652, 0.8061], ["O", 0.2565, 0.5579, 0.4236], ["O", 0.1937, 0.0046, 0.4165], ["Mg", 0.187, 0.7781, 0.6832], ["Mg", 0.5726, 0.6258, 0.3067], ["O", 0.1336, 0.1418, 0.8071], ["O", 0.2205, 0.0766, 0.6438], ["Zr", 0.8686, 0.9822, 0.3227], ["O", 0.1077, 0.6405, 0.6188], ["O", 0.6969, 0.9063, 0.6339], ["Zr", 0.9055, 0.6461, 0.7528], ["O", 0.5892, 0.338, 0.7282], ["O", 0.5205, 0.2616, 0.6332], ["O", 0.3979, 0.6148, 0.3367], ["O", 0.6599, 0.1204, 0.608], ["O", 0.4881, 0.5073, 0.6018], ["Mg", 0.219, 0.9797, 0.3338], ["O", 0.8342, 0.9404, 0.868], ["O", 0.4474, 0.537, 0.7327], ["O", 0.4462, 0.7578, 0.5886], ["Zr", 0.8417, 0.1239, 0.5907], ["Zr", 0.0022, 0.385, 0.749], ["O", 0.1893, 0.7434, 0.4685], ["Mg", 0.6141, 0.3353, 0.3178], ["Zr", 0.1143, 0.1372, 0.4161], ["O", 0.6128, 0.6161, 0.3879], ["O", 0.1811, 0.3265, 0.6019], ["H", 0.8473, 0.1917, 0.2746], ["H", 0.1369, 0.3126, 0.2397], ["H", 0.5655, 0.0527, 0.2228], ["H", 0.3324, 0.0494, 0.2384], ["H", 0.2976, 0.8492, 0.8754], ["H", 0.2724, 0.0972, 0.9135], ["H", 0.8219, 0.8983, 0.9043], ["H", 0.7077, 0.2614, 0.8975]]}, "structure_after_r2scan": {"lattice_angstrom": [[11.0, 0.0, 0.0], [-5.5, 9.526, 0.0], [0.0, 0.0, 23.893]], "sites_fractional": [["Mo", 0.0684, 0.5535, 0.0706], ["S", 0.7356, 0.2198, 0.0053], ["S", 0.7352, 0.2203, 0.1358], ["Mo", 0.2344, 0.8868, 0.07], ["S", 0.9019, 0.5537, 0.0052], ["S", 0.9016, 0.553, 0.1361], ["Mo", 0.0683, 0.0526, 0.0707], ["S", 0.7351, 0.7202, 0.0051], ["S", 0.7342, 0.7197, 0.1362], ["Mo", 0.2351, 0.3871, 0.0706], ["S", 0.9018, 0.0532, 0.0054], ["S", 0.9018, 0.0529, 0.1363], ["Mo", 0.4019, 0.7203, 0.0705], ["S", 0.0682, 0.3868, 0.0053], ["S", 0.0688, 0.3871, 0.1362], ["Mo", 0.402, 0.2202, 0.0698], ["S", 0.0666, 0.8854, 0.0053], ["S", 0.0687, 0.8865, 0.1362], ["Mo", 0.568, 0.5532, 0.0705], ["S", 0.2343, 0.22, 0.0052], ["S", 0.2357, 0.2201, 0.1356], ["Mo", 0.7347, 0.8866, 0.0706], ["S", 0.4016, 0.5535, 0.0051], ["S", 0.4017, 0.5535, 0.1361], ["Mo", 0.5683, 0.053, 0.0705], ["S", 0.235, 0.7201, 0.0049], ["S", 0.2353, 0.7209, 0.1358], ["Mo", 0.735, 0.3868, 0.0703], ["S", 0.4027, 0.053, 0.0047], ["S", 0.4005, 0.0535, 0.1346], ["Mo", 0.9015, 0.7199, 0.0709], ["S", 0.5689, 0.3875, 0.0048], ["S", 0.568, 0.3861, 0.1357], ["Mo", 0.9023, 0.2202, 0.0708], ["S", 0.5685, 0.8866, 0.0051], ["S", 0.5682, 0.8866, 0.1361], ["Zr", 0.9556, 0.6933, 0.5917], ["Zr", 0.826, 0.4122, 0.5203], ["O", 0.0631, 0.0387, 0.4929], ["O", 0.2842, 0.8571, 0.8388], ["O", 0.9167, 0.0464, 0.4022], ["O", 0.834, 0.8059, 0.3085], ["O", 0.0024, 0.0585, 0.7124], ["O", 0.1356, 0.8716, 0.552], ["O", 0.5375, 0.4544, 0.283], ["Zr", 0.5392, 0.9464, 0.6566], ["O", 0.4941, 0.5842, 0.499], ["O", 0.7552, 0.8978, 0.7417], ["O", 0.7362, 0.6694, 0.7022], ["Zr", 0.3574, 0.4005, 0.5427], ["O", 0.9213, 0.6238, 0.5136], ["Zr", 0.1193, 0.4516, 0.4732], ["O", 0.0676, 0.3305, 0.3956], ["O", 0.3596, 0.2273, 0.5409], ["O", 0.1996, 0.3251, 0.4846], ["Zr", 0.2347, 0.4683, 0.3406], ["Zr", 0.4115, 0.152, 0.7011], ["O", 0.4966, 0.8796, 0.4122], ["Zr", 0.2921, 0.7974, 0.5506], ["O", 0.7422, 0.266, 0.3004], ["O", 0.3461, 0.9112, 0.3334], ["O", 0.1106, 0.6594, 0.7504], ["O", 0.927, 0.2279, 0.7895], ["O", 0.8658, 0.457, 0.7337], ["O", 0.938, 0.3159, 0.6625], ["O", 0.8101, 0.7695, 0.5883], ["Zr", 0.9342, 0.0498, 0.7911], ["O", 0.6468, 0.2454, 0.5035], ["O", 0.9937, 0.0742, 0.6081], ["O", 0.2099, 0.5088, 0.8051], ["Mg", 0.1192, 0.4848, 0.6059], ["O", 0.7101, 0.1671, 0.4002], ["O", 0.2282, 0.0257, 0.8966], ["O", 0.9299, 0.4283, 0.4475], ["Zr", 0.2515, 0.7478, 0.3828], ["O", 0.8878, 0.7953, 0.4454], ["O", 0.8239, 0.4787, 0.607], ["O", 0.2802, 0.0807, 0.2581], ["Zr", 0.5118, 0.6967, 0.4247], ["O", 0.4538, 0.9823, 0.5186], ["O", 0.3113, 0.3428, 0.3747], ["Zr", 0.221, 0.0145, 0.8126], ["Mg", 0.8609, 0.953, 0.4752], ["O", 0.4651, 0.4475, 0.8366], ["O", 0.4945, 0.7466, 0.8203], ["Zr", 0.6239, 0.0445, 0.4698], ["O", 0.3971, 0.8022, 0.7121], ["O", 0.4826, 0.2074, 0.3363], ["O", 0.0099, 0.8687, 0.7914], ["O", 0.3544, 0.3136, 0.7105], ["Zr", 0.5504, 0.4872, 0.6793], ["Zr", 0.608, 0.7376, 0.5619], ["O", 0.1123, 0.5587, 0.3413], ["Zr", 0.7346, 0.3167, 0.6703], ["O", 0.6509, 0.8453, 0.4862], ["Zr", 0.1559, 0.2207, 0.6655], ["Zr", 0.6421, 0.7157, 0.7867], ["Zr", 0.8582, 0.8866, 0.6667], ["O", 0.8107, 0.0945, 0.5117], ["O", 0.5872, 0.1205, 0.7076], ["O", 0.5191, 0.0455, 0.2451], ["O", 0.6826, 0.327, 0.8744], ["Zr", 0.8517, 0.6945, 0.3725], ["O", 0.2694, 0.9663, 0.7357], ["Zr", 0.0927, 0.8719, 0.4632], ["O", 0.2456, 0.3767, 0.265], ["O", 0.1736, 0.3841, 0.715], ["Zr", 0.5955, 0.3787, 0.8153], ["Zr", 0.358, 0.2707, 0.3022], ["Mg", 0.1651, 0.0664, 0.5651], ["O", 0.9562, 0.2353, 0.2968], ["Mg", 0.4946, 0.1605, 0.5637], ["Zr", 0.3013, 0.3876, 0.7853], ["O", 0.0738, 0.7842, 0.3763], ["O", 0.416, 0.1905, 0.7932], ["O", 0.234, 0.5869, 0.536], ["O", 0.6969, 0.9761, 0.3132], ["O", 0.9722, 0.3616, 0.549], ["O", 0.994, 0.7895, 0.6748], ["O", 0.3799, 0.9641, 0.6267], ["O", 0.1173, 0.1053, 0.329], ["Zr", 0.8857, 0.3475, 0.3639], ["Zr", 0.3208, 0.7249, 0.7879], ["O", 0.8146, 0.4991, 0.3583], ["Zr", 0.5673, 0.058, 0.3277], ["O", 0.748, 0.6005, 0.8046], ["O", 0.2886, 0.5882, 0.4237], ["O", 0.2211, 0.0402, 0.4153], ["Mg", 0.2114, 0.8127, 0.682], ["Mg", 0.5912, 0.6483, 0.3055], ["O", 0.1532, 0.1709, 0.807], ["O", 0.2471, 0.1123, 0.6436], ["Zr", 0.8925, 0.0176, 0.3218], ["O", 0.1356, 0.6757, 0.6175], ["O", 0.7179, 0.9322, 0.627], ["Zr", 0.9264, 0.679, 0.7508], ["O", 0.6124, 0.3721, 0.7294], ["O", 0.5461, 0.2952, 0.6344], ["O", 0.4226, 0.6477, 0.3359], ["O", 0.6856, 0.1525, 0.6087], ["O", 0.514, 0.5438, 0.6041], ["Mg", 0.2044, 0.9755, 0.3333], ["O", 0.7953, 0.8913, 0.8474], ["O", 0.4755, 0.5689, 0.7384], ["O", 0.4665, 0.7884, 0.5896], ["Zr", 0.8675, 0.159, 0.589], ["Zr", 0.022, 0.4117, 0.749], ["O", 0.2169, 0.7746, 0.4658], ["Mg", 0.6535, 0.3782, 0.3114], ["Zr", 0.1381, 0.1704, 0.4174], ["O", 0.6439, 0.652, 0.3857], ["O", 0.2085, 0.3603, 0.6018], ["H", 0.8819, 0.2321, 0.2734], ["H", 0.1486, 0.3129, 0.2544], ["H", 0.5975, 0.11, 0.2225], ["H", 0.3555, 0.0627, 0.2465], ["H", 0.302, 0.8717, 0.8786], ["H", 0.2418, 0.1043, 0.9189], ["H", 0.8216, 0.8591, 0.8804], ["H", 0.7104, 0.2644, 0.8898]]}, "definitions": "The barrier for holes is the channel's valence edge less the insulator's, and that for electrons is the insulator's conduction edge less the channel's. By our own rule, the glass's valence edge passes over one filled level for every 20 anions, which in oxides usually puts it 0.2 to 0.7 eV under the highest, and with nitrogen can put it further. Its conduction edge passes over up to as many empty levels that are spread over fewer than ten atoms.", "run_times": ["r²SCAN and HSE06 on the channel in our DFT code, 2 runs (3 to 12 atoms): 8 to 30 s each on 16 vCPUs (AMD EPYC, Intel Xeon).", "melt, quench and vibrations of the glass with PET-MAD, 6 runs (98 atoms): 1,348 to 2,539 s each on 4 vCPUs (AMD EPYC).", "r²SCAN relaxation of the glass in our DFT code, 6 runs (98 atoms): 128 to 372 s each on 16 vCPUs (AMD EPYC, Intel Xeon).", "levels of the glass in our DFT code, once with HSE06 and twice with dielectric-dependent PBE0, 6 runs (98 atoms): 221 to 658 s each on 16 vCPUs (AMD EPYC, Intel Xeon).", "melt and quench of the film with PET-MAD, 16 runs (124 atoms): 1,217 to 3,455 s each on 4 vCPUs (AMD EPYC, Intel Xeon).", "relaxation of the sheet on the film with PET-MAD and D3, 16 runs (160 atoms): 345 to 771 s each on 4 vCPUs (AMD EPYC, Intel Xeon).", "r²SCAN+rVV10 relaxation of the stack in our DFT code, 16 runs (160 atoms): 58 to 186 s each on 16 vCPUs (AMD EPYC, Intel Xeon)."]}